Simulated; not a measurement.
{"formula": "Ni15SnGe4", "space_group": "P4/mmm", "property": "Bader charges", "method": {"name": "r²SCAN, with Bader's analysis of the density", "program": "our DFT code", "known_error": "In our tests on over 100 crystals, our DFT code's and VASP's mean charges of an element differed by 0.01 e in the median, and by about 0.3 e at most, in perchlorates, where our DFT code's match a calculation with all the electrons."}, "notes": ["Sites are numbered by element in the order of the structure's list, and are given only where an element's atoms differ by 0.05 e or more.", "A Bader charge is not an oxidation state: in a salt it's usually smaller, and in an alloy it also counts how the atoms share the space.", "Our own script averages the atoms' charges, and gives any maximum of the density on a bond between two like atoms of a non-metal or metalloid to those atoms.", "Electrons between the atoms, as in an electride, count as an atom's unless the density has a maximum there.", "The values leave out spin–orbit coupling."], "caution": "The crystal's structure or ground state is in some doubt; see the notes after the results.", "structure": {"cell": {"a": 3.57, "c": 17.775}, "sites": [["Ni", "1a", 0, 0, 0], ["Ni", "2e", 0, 0.5, 0.5], ["Ni", "2g", 0, 0, 0.2056], ["Ni", "2g", 0, 0, 0.4018], ["Ni", "4i", 0, 0.5, 0.108], ["Ni", "4i", 0, 0.5, 0.3036], ["Sn", "1c", 0.5, 0.5, 0], ["Ge", "2h", 0.5, 0.5, 0.205], ["Ge", "2h", 0.5, 0.5, 0.4017]], "relaxed_in": "r²SCAN", "starting_structure": "a calculated one from the Alexandria database"}, "values": {"mean_charges_e": {"Ni": -0.1, "Sn": 0.6, "Ge": 0.22}, "charges_of_unlike_sites_e": {"Ni1": -0.24, "Ni2": -0.08, "Ni3": -0.07, "Ni4": -0.06, "Ni5": -0.13, "Ni6": -0.08}, "mean_basin_volumes_Å3": {"Ni": 10.8, "Sn": 14.3, "Ge": 12.4}}, "ground_state": {"method": "r²SCAN", "program": "our DFT code", "energy_above_hull_meV_per_atom": 7, "magnetic_order": "ferromagnetic", "kind_of_order_is_decided_in_this_method": false}, "notes_on_the_results": {"notes": ["The remaining notes are on the crystal's structure and ground state.", "The magnetic order is undecided, since the lowest states are too close to rank with confidence. DFT often gives a metal weak moments that the real one lacks, so this one's may not be real."]}, "run_times": {"this_property": ["Our DFT code, r²SCAN single point with Bader charges (20 atoms, 1,014 k-points, spin-polarised): 9.1 min on 16 vCPUs (Intel Xeon)."]}}